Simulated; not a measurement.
{"formula": "HgGa4P4Se", "space_group": "R3m", "property": "point defect", "of": {"defect": "Hg vacancy"}, "method": {"name": "DD-RSH-CAM supercell at one k-point, with the atoms held where r²SCAN left them after a search in PBEsol, and corrected for its size", "program": "VASP 6.6.1, with our DFT code for the band gap and the permittivities, and pydefect 0.10.1 for the correction"}, "notes": ["Charges from +2 to −2 were calculated, in a supercell of 70 atoms whose images lie 10.3 Å apart. There, at one mean-value k-point, away from Γ, VASP relaxed 20 defect structures with PBEsol, and then, with r²SCAN, the best at each charge that the defect held. A relaxation stops, often at its first step in the second functional, once it is predicted to gain under 4 meV more in the first or 8 meV in the second, and that gain is counted. One that runs out of steps may have up to 50 meV left. The size correction (after Kumagai and Oba) uses a static permittivity of 12.9 to 14.5 by axis.", "Only the nearest neighbours are listed, so longer bonds may be left out.", "The remaining notes are on the crystal's structure and ground state.", "With spin–orbit coupling a gap in r²SCAN is usually too narrow, so it needn't be nearer the real one than the gap without."], "caution": "Some of these results are doubtful; see the notes after them.", "values": {"host_band_gap_eV": 1.75, "stable_charges": null, "transition_levels": [{"charges": "-1/-2", "above_valence_band_eV": null, "below_conduction_band_eV": null}]}, "structure": {"cell": {"a": 3.904, "c": 49.27}, "sites": [["Hg", "3a", 0, 0, 0], ["Ga", "3a", 0, 0, 0.1919], ["Ga", "3a", 0, 0, 0.398], ["Ga", "3a", 0, 0, 0.5885], ["Ga", "3a", 0, 0, 0.795], ["P", "3a", 0, 0, 0.0494], ["P", "3a", 0, 0, 0.2399], ["P", "3a", 0, 0, 0.4461], ["P", "3a", 0, 0, 0.843], ["Se", "3a", 0, 0, 0.6374]], "relaxed_in": "r²SCAN", "starting_structure": "a calculated one, made by putting other elements into a structure from the Materials Project or the Crystallography Open Database and relaxing it with the learned potential PET-OMat"}, "ground_state": {"method": "r²SCAN", "program": "our DFT code", "energy_above_hull_meV_per_atom": 29, "magnetic_order": "none"}, "notes_on_the_results": {"notes": ["VASP then ran DD-RSH-CAM on five of the defect's structures and on the perfect cell, with the atoms held. Those are the states that were stable in r²SCAN or might become so, and the hybrid hasn't tested any other charge. The valence-band top is the perfect cell's highest level, moved by r²SCAN's step from its k-point to the true top, and the gap of 1.8 eV is DD-RSH-CAM's by our DFT code. These values leave out spin–orbit coupling, which narrows the ground state's gap by 0.11 eV. DD-RSH-CAM's share of exact exchange falls from 100% at short range to 10% at long range, which is the inverse of the crystal's electronic permittivity, and is half way between at 0.4 Å.", "At a charge of 0 it was run only without spin, between two states that have spin. So a lower state there may have been missed, and the level that skips it isn't settled.", "A charge of +1 or +2 isn't counted, since its last carriers are probably the band's own, which only so small a cell holds near the defect.", "A carrier is widely spread in the hybrid. In so small a cell its exchange with itself and the size correction then make its level too deep, so that isn't settled. In our tests such acceptors came out 0.15 to 0.35 eV deeper than measured.", "As the Fermi level rises through the gap, the defect's charge seems to go from +2 to +1, then −1, then −2. (+2/+1) isn't settled, and came out 0.03 eV above the valence-band top and 1.72 eV below the conduction-band bottom. (+1/−1) isn't settled, and came out 0.08 eV above the valence-band top and 1.68 eV below the conduction-band bottom. It takes more than one electron at once, but there the charge 0 lies 0.00 eV higher, so near that a negative U isn't shown. (−1/−2) isn't settled, and came out 0.69 eV above the valence-band top and 1.06 eV below the conduction-band bottom.", "Counting from the valence-band top, the study from r²SCAN's energies, in HSE06's gap of 1.6 eV, has (0/−1) at 0.08 eV; (−1/−2) shallow, about 0.21 eV from the valence-band top by a hydrogen-like model. That puts (0/−1) 1.55 eV below HSE06's conduction-band bottom.", "At a charge of −2, its nearest P (at first 2.43 Å away) moves about 0.2 Å inwards, and its 3 nearest Se (at first 2.68 Å away) move about 0.3 Å inwards. At a charge of −1, with one unpaired electron and 64% of the atoms' spin on four Se, its nearest P (at first 2.43 Å away) moves about 0.3 Å inwards, and its 3 nearest Se (at first 2.68 Å away) move about 0.35 Å inwards. At a charge of +1, with one unpaired electron and 62% of the atoms' spin on two Se, one Se atom nearby moves 2.2 Å, into the empty site, and then has 1 P at 2.29 Å. At a charge of +2, one Se atom nearby moves 2.3 Å, into the empty site, and then has 1 P at 2.31 Å and 1 Se at 2.48 Å.", "At a charge of +1 and −1 a carrier has a wide orbital, which in so small a cell gains up to 0.16 eV too much by exchange with itself, so it may be bound that much less.", "At a charge of 0 or above, the vacancy's holes can bond the anions around it in many ways. So further starting structures brought those anions together, or moved one towards the empty site. The most promising new structures, if any, were also relaxed in r²SCAN, and count where it finds them clearly lower. A still lower one isn't ruled out. That near the valence-band top, and at so high a charge, (+2/+1) may not lie in the gap at all, given the error of the correction for the cell's size.", "The study in r²SCAN has these doubts, which the hybrid hasn't tested. With the Fermi level at the valence-band top, Ga on Hg's site and a distant vacancy of Ga together cost 0.7 eV less, so there this vacancy may turn into such a pair.", "The remaining notes are on the crystal's structure and ground state.", "Without spin–orbit coupling, a narrow gap in r²SCAN of a compound of Sb, Te, Hg or Tl can be too wide as well as too narrow."], "on_the_method": {"known_error": "This sort of defect wasn't checked systematically, but donors' levels deeper than 0.1 eV were 0.4 eV from measured ones on average, and anion vacancies' 0.2 eV."}}, "run_times": {"this_property": ["Our DFT code, r²SCAN DFPT permittivity and Born charges with their ground state (10 atoms, 128 k-points, 1,024-point k-mesh for the density and further k-points of its own for the field's response): 1.9 min on 16 vCPUs (AMD EPYC).", "Our DFT code, RPA@r²SCAN dielectric matrix at one q-point with its ground state (10 atoms, 4 k-points, 904 empty bands, 150 eV screening cutoff): 10 s on 16 vCPUs (AMD EPYC).", "Our DFT code, DD-RSH-CAM single point (10 atoms, 100 k-points): 30 min on 16 vCPUs (AMD EPYC).", "Our DFT code, DD-RSH-CAM's screened stand-in single point with band energies (10 atoms, 100 k-points, bands at 2 k-points): 37 min on 16 vCPUs (AMD EPYC).", "Our DFT code, r²SCAN single point (10 atoms, 49 k-points): 11 s on 4 vCPUs (AMD EPYC).", "Our DFT code, HSE06 single point with band energies (10 atoms, 100 k-points, bands at 2 k-points): 40 min on 16 vCPUs (AMD EPYC).", "Our DFT code, r²SCAN single point with band energies (10 atoms, 121 k-points, bands at 4 k-points): 13 s on 4 vCPUs (AMD EPYC).", "Our DFT code, r²SCAN DFPT Γ-point phonons, permittivity and Born charges with their ground state (10 atoms, 128 k-points, 1,024-point k-mesh for the density and further k-points of its own for the field's response): 2.3 min on 16 vCPUs (AMD EPYC).", "pydefect, finite-size charge corrections, 21 runs: 2 to 3 s each on 4 vCPUs, summing to 47 s.", "Its runs, timed or not, include those on the perfect crystal, and the semilocal search for the defect's structures."]}}